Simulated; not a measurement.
{"material": "amorphous Hf₀.₇Al₀.₃O₁.₈₅ on AlGaAs₂", "family": "amorphous insulators on silicon, germanium and other cubic channels", "design": {"channel": "AlGaAs2", "host": "Hf", "guest": "Al", "share": 0.3, "nitrogen": 0}, "what": "one periodic stack of amorphous Hf₀.₇Al₀.₃O₁.₈₅ and AlGaAs₂(001), with two interfaces", "formula": "Al38Ga24Hf33As40O99", "method": "A stack is periodic, with two abrupt interfaces on AlGaAs₂(001), and has no native oxide, interlayer, hydrogen or fixed charge. Both of the channel's faces end in Al and Ga. The insulator has just enough extra anions to take the electrons of the faces' cut bonds. The channel is an unstrained, ordered cell of eight atoms, and not a random alloy. The insulator was melted and quenched between the faces by the learned potential PET-MAD, with every mass set to 25 u, under restraints that keep the channel whole, its back bonds free of anions, the anions apart and the film unpolarised. Then r²SCAN relaxed it for up to about eight steps at one k-point, with the channel's inner planes held, and lined up the two sides by the potentials at their atoms. The insulator's edges are medians over 6 cells of the glass alone, which PET-MAD quenched and r²SCAN relaxed. They are from PBE0 with 1/ε∞ of exact exchange, in one snapshot of PET-MAD's zero-point and 300 K vibrations. The channel's edges are HSE06's at r²SCAN's lattice, with the valence edge raised as spin–orbit coupling raises r²SCAN's. The code is our DFT code, but for the channel's lattice and spin–orbit shift and the glass's ε∞, which are VASP's.", "check_against_measurements": {"summary": "This method failed its check, against internal photoemission from one group on 12 channels and photoemission from seven groups on silicon. Between channels, a change in the insulator's conduction edge over the channel's valence edge was 0.68 eV off (root mean square), where 0.5 was allowed and predicting no change gives 0.70. A change of insulator was 0.69 eV off for electrons, against 0.64, and 0.87 for holes, against 0.92. Without silica, both were about twice as far off as predicting no change. Against internal photoemission, the conduction edges of insulators other than silica lay 0.5 eV too low on silicon, on average, and 0.5 eV too high on germanium. Barriers for holes were 0.7 eV too high on average, and Al₂O₃'s and HfO₂'s on silicon 0.9 to 2.3 eV too high. Nine of the alloy channels weren't compared, SiGe among them. The channel's gap, which the barrier for electrons subtracts, is unchecked, as are the density, the permittivity and the bonds.", "properties": {}}, "caveats": ["The potential feels no long-range field, and it sets where the ions near the interface end up, and so the interface's dipole. Melting eight pairs again in r²SCAN moved their mean barriers by up to 0.7 eV, and the standard errors leave that out.", "A stack has a gap if r²SCAN gives it over 0.3 eV at its one k-point. The others are averaged in, and the mean is unsound if they are the majority.", "By our own rule, a cell is partly crystallised if its cations' strongest Bragg peak is over half a perfect crystal's. Glassy ones have 0.15 to 0.4 of it, and some lie between.", "The hybrid's gaps of these glasses can miss those of real films by about 2 eV either way. Silica's is 9.9 eV against a measured 8.9 (Afanas'ev and Stesmans, 2000)."], "this_stack": {"electron_barrier_ev": 1.327, "hole_barrier_ev": 3.316, "r2scan_gap_at_one_k_point_ev": 2.132}, "mean_of_all_stacks": {"electron_barrier_ev": 1.351, "hole_barrier_ev": 3.29, "percent_with_a_gap": 100.0}, "partly_crystallised": false, "strongest_bragg_peak_of_the_cations": 0.228, "mean_atom_of_the_channel_faces": {"bonds_to_insulator_anions": 2.062, "bonds_to_insulator_cations": 0.062, "bonds_along_the_face": 0.0, "share_with_under_four_bonds": 0.0}, "largest_force_left_ev_angstrom": 0.117, "quench_ps": 13.8, "structure_from_learned_potential": {"lattice_angstrom": [[11.347, 0.0, 0.0], [0.0, 11.347, 0.0], [0.0, 0.0, 30.973]], "sites_fractional": [["Al", 0.0351, 0.0331, 0.47], ["Ga", 0.2284, 0.2504, 0.4553], ["Al", 0.0193, 0.5222, 0.4587], ["Ga", 0.2467, 0.7156, 0.4561], ["Al", 0.515, 0.0172, 0.4674], ["Ga", 0.7311, 0.2172, 0.4562], ["Al", 0.5294, 0.5172, 0.4636], ["Ga", 0.7378, 0.7395, 0.4465], ["As", 0.1114, 0.3764, 0.4102], ["As", 0.3764, 0.1278, 0.4173], ["As", 0.1312, 0.877, 0.4203], ["As", 0.3874, 0.6128, 0.4115], ["As", 0.6261, 0.3729, 0.4152], ["As", 0.8873, 0.1175, 0.4153], ["As", 0.6162, 0.8838, 0.4118], ["As", 0.8854, 0.6276, 0.4089], ["Al", 0.9937, 0.2449, 0.3658], ["Ga", 0.2537, 0.0003, 0.3698], ["Al", 0.0074, 0.7597, 0.3671], ["Ga", 0.2504, 0.4969, 0.3663], ["Al", 0.4987, 0.2514, 0.3686], ["Ga", 0.754, 0.9992, 0.3679], ["Al", 0.5011, 0.7513, 0.3662], ["Ga", 0.7504, 0.4972, 0.3673], ["As", 0.1246, 0.125, 0.3206], ["As", 0.3754, 0.375, 0.3206], ["As", 0.1246, 0.625, 0.3206], ["As", 0.3754, 0.875, 0.3206], ["As", 0.6246, 0.125, 0.3206], ["As", 0.8754, 0.375, 0.3206], ["As", 0.6246, 0.625, 0.3206], ["As", 0.8754, 0.875, 0.3206], ["Al", 0.0, 0.0, 0.2748], ["Ga", 0.25, 0.25, 0.2748], ["Al", 0.0, 0.5, 0.2748], ["Ga", 0.25, 0.75, 0.2748], ["Al", 0.5, 0.0, 0.2748], ["Ga", 0.75, 0.25, 0.2748], ["Al", 0.5, 0.5, 0.2748], ["Ga", 0.75, 0.75, 0.2748], ["As", 0.1246, 0.375, 0.229], ["As", 0.3754, 0.125, 0.229], ["As", 0.1246, 0.875, 0.229], ["As", 0.3754, 0.625, 0.229], ["As", 0.6246, 0.375, 0.229], ["As", 0.8754, 0.125, 0.229], ["As", 0.6246, 0.875, 0.229], ["As", 0.8754, 0.625, 0.229], ["Al", 0.0, 0.25, 0.1832], ["Ga", 0.25, 0.0, 0.1832], ["Al", 0.0, 0.75, 0.1832], ["Ga", 0.25, 0.5, 0.1832], ["Al", 0.5, 0.25, 0.1832], ["Ga", 0.75, 0.0, 0.1832], ["Al", 0.5, 0.75, 0.1832], ["Ga", 0.75, 0.5, 0.1832], ["As", 0.1246, 0.125, 0.1374], ["As", 0.3754, 0.375, 0.1374], ["As", 0.1246, 0.625, 0.1374], ["As", 0.3754, 0.875, 0.1374], ["As", 0.6246, 0.125, 0.1374], ["As", 0.8754, 0.375, 0.1374], ["As", 0.6246, 0.625, 0.1374], ["As", 0.8754, 0.875, 0.1374], ["Al", 0.9992, 0.005, 0.0896], ["Ga", 0.2506, 0.2457, 0.0898], ["Al", 0.0037, 0.4993, 0.0934], ["Ga", 0.2547, 0.7416, 0.0895], ["Al", 0.4965, 0.0021, 0.0893], ["Ga", 0.7568, 0.2399, 0.0897], ["Al", 0.5009, 0.4969, 0.0913], ["Ga", 0.7465, 0.7511, 0.0943], ["As", 0.1306, 0.3812, 0.0491], ["As", 0.372, 0.123, 0.0365], ["As", 0.126, 0.874, 0.0443], ["As", 0.3764, 0.6097, 0.0436], ["As", 0.6182, 0.3623, 0.0455], ["As", 0.8886, 0.1323, 0.0401], ["As", 0.6225, 0.8673, 0.0478], ["As", 0.8738, 0.627, 0.0506], ["Al", 0.0205, 0.2986, 0.9882], ["Ga", 0.2727, 0.9573, 0.9931], ["Al", 0.965, 0.7771, 0.0063], ["Ga", 0.2598, 0.4708, 0.9889], ["Al", 0.4743, 0.2778, 0.9921], ["Ga", 0.7516, 0.9947, 0.0066], ["Al", 0.4988, 0.7428, 0.0012], ["Ga", 0.7682, 0.4784, 0.011], ["O", 0.3329, 0.1457, 0.7904], ["O", 0.5829, 0.087, 0.788], ["O", 0.5733, 0.0799, 0.6491], ["O", 0.8217, 0.8746, 0.5869], ["O", 0.9398, 0.5566, 0.6011], ["O", 0.9588, 0.963, 0.5092], ["Hf", 0.776, 0.4913, 0.6247], ["Al", 0.0356, 0.4147, 0.6023], ["Hf", 0.2144, 0.2741, 0.6565], ["O", 0.3016, 0.9358, 0.84], ["O", 0.0181, 0.3166, 0.6977], ["O", 0.9756, 0.4063, 0.7699], ["O", 0.5442, 0.7016, 0.5577], ["Hf", 0.7688, 0.2565, 0.5636], ["O", 0.1969, 0.7461, 0.7845], ["O", 0.3878, 0.8398, 0.9824], ["O", 0.7944, 0.2846, 0.5049], ["Hf", 0.102, 0.4521, 0.7241], ["O", 0.8029, 0.1347, 0.8266], ["Al", 0.3083, 0.7683, 0.8281], ["O", 0.7674, 0.226, 0.9086], ["O", 0.2401, 0.615, 0.9462], ["Al", 0.6732, 0.8878, 0.8638], ["O", 0.0004, 0.5897, 0.7164], ["O", 0.1557, 0.3542, 0.9596], ["Hf", 0.341, 0.2903, 0.7543], ["O", 0.2778, 0.6567, 0.6952], ["O", 0.9453, 0.3213, 0.8618], ["Hf", 0.2388, 0.6123, 0.636], ["O", 0.7591, 0.3916, 0.789], ["Hf", 0.6432, 0.7095, 0.6778], ["O", 0.3166, 0.1793, 0.7017], ["O", 0.9119, 0.8216, 0.6836], ["O", 0.8559, 0.8731, 0.9828], ["O", 0.1746, 0.9422, 0.737], ["O", 0.7236, 0.8622, 0.81], ["Al", 0.8655, 0.9591, 0.7013], ["O", 0.7122, 0.5606, 0.5634], ["Al", 0.6769, 0.6738, 0.5281], ["O", 0.5066, 0.5023, 0.8823], ["O", 0.1572, 0.5813, 0.4775], ["O", 0.4408, 0.9545, 0.5982], ["Hf", 0.4116, 0.8119, 0.5503], ["O", 0.9338, 0.5195, 0.504], ["Hf", 0.3081, 0.7992, 0.7327], ["O", 0.8002, 0.6581, 0.6498], ["Hf", 0.2773, 0.5159, 0.5257], ["O", 0.6489, 0.1173, 0.5725], ["O", 0.1019, 0.2601, 0.5971], ["O", 0.1851, 0.0381, 0.5819], ["O", 0.6343, 0.3652, 0.592], ["Hf", 0.8522, 0.3296, 0.7296], ["O", 0.4569, 0.9159, 0.5039], ["O", 0.6237, 0.1151, 0.4774], ["O", 0.047, 0.9105, 0.6199], ["O", 0.0803, 0.5572, 0.8346], ["O", 0.2808, 0.7754, 0.5961], ["Hf", 0.4181, 0.3324, 0.8985], ["O", 0.4277, 0.7384, 0.8701], ["O", 0.8701, 0.116, 0.5816], ["Al", 0.8878, 0.8527, 0.5345], ["Al", 0.2472, 0.0397, 0.7013], ["O", 0.5479, 0.2542, 0.8588], ["O", 0.2417, 0.9222, 0.932], ["Al", 0.7295, 0.7068, 0.7939], ["O", 0.1984, 0.7451, 0.8739], ["O", 0.5536, 0.9848, 0.867], ["Al", 0.9026, 0.705, 0.7227], ["O", 0.7802, 0.9837, 0.8902], ["O", 0.4649, 0.4862, 0.5153], ["Hf", 0.2312, 0.1879, 0.5496], ["Hf", 0.9412, 0.7506, 0.6219], ["O", 0.5909, 0.5706, 0.6404], ["Hf", 0.0346, 0.7283, 0.8166], ["Al", 0.2249, 0.497, 0.8245], ["Hf", 0.1595, 0.9833, 0.8753], ["O", 0.2698, 0.3891, 0.7029], ["O", 0.3927, 0.3919, 0.9649], ["O", 0.3172, 0.6988, 0.5123], ["Al", 0.4762, 0.608, 0.8411], ["O", 0.8679, 0.0526, 0.6568], ["O", 0.9687, 0.7989, 0.7622], ["Hf", 0.019, 0.0842, 0.616], ["O", 0.06, 0.9169, 0.8239], ["Al", 0.2041, 0.9025, 0.6141], ["Hf", 0.9064, 0.1324, 0.8795], ["Hf", 0.4783, 0.1263, 0.591], ["Hf", 0.7498, 0.0296, 0.7755], ["O", 0.4835, 0.7741, 0.6967], ["Hf", 0.625, 0.115, 0.9078], ["O", 0.5176, 0.227, 0.9408], ["O", 0.1303, 0.1134, 0.6675], ["O", 0.6558, 0.0403, 0.9624], ["O", 0.9965, 0.977, 0.9072], ["O", 0.6385, 0.8585, 0.6423], ["Hf", 0.7331, 0.0079, 0.616], ["O", 0.3371, 0.2342, 0.6105], ["O", 0.0966, 0.698, 0.6381], ["O", 0.7425, 0.6925, 0.7354], ["O", 0.7214, 0.9463, 0.72], ["O", 0.0902, 0.1429, 0.864], ["O", 0.9626, 0.7359, 0.8765], ["Hf", 0.4269, 0.0021, 0.7975], ["O", 0.6344, 0.6266, 0.4757], ["O", 0.519, 0.6814, 0.9487], ["Al", 0.0453, 0.9362, 0.7674], ["O", 0.2536, 0.3407, 0.5095], ["O", 0.2891, 0.2156, 0.9001], ["Hf", 0.8827, 0.8474, 0.9185], ["O", 0.7246, 0.5096, 0.9532], ["O", 0.1248, 0.505, 0.5621], ["O", 0.8833, 0.354, 0.6], ["O", 0.2901, 0.9279, 0.6624], ["O", 0.1409, 0.1377, 0.4914], ["O", 0.1408, 0.4528, 0.6446], ["O", 0.3993, 0.9753, 0.7281], ["O", 0.4129, 0.8151, 0.7855], ["O", 0.5017, 0.3373, 0.7691], ["Hf", 0.6458, 0.5998, 0.9071], ["O", 0.3415, 0.5948, 0.8158], ["Hf", 0.4819, 0.936, 0.6668], ["Hf", 0.0854, 0.6295, 0.9101], ["O", 0.8878, 0.3841, 0.9862], ["O", 0.7457, 0.1973, 0.7458], ["Hf", 0.5368, 0.5143, 0.5798], ["O", 0.7797, 0.4188, 0.6835], ["O", 0.7759, 0.4933, 0.8752], ["O", 0.6181, 0.6427, 0.8251], ["O", 0.9294, 0.0239, 0.7483], ["O", 0.0079, 0.4777, 0.9138], ["O", 0.391, 0.1387, 0.5362], ["Hf", 0.3392, 0.7563, 0.9259], ["Al", 0.9937, 0.588, 0.5473], ["O", 0.7182, 0.7657, 0.8974], ["O", 0.8693, 0.6374, 0.8055], ["O", 0.355, 0.5345, 0.5883], ["O", 0.2552, 0.4227, 0.873], ["Hf", 0.6328, 0.2646, 0.8], ["O", 0.2141, 0.4023, 0.78], ["O", 0.7725, 0.78, 0.5066], ["Hf", 0.1324, 0.3008, 0.8977], ["Hf", 0.8526, 0.3846, 0.9209], ["Hf", 0.8932, 0.4629, 0.824], ["O", 0.0029, 0.7256, 0.9548], ["O", 0.9854, 0.2324, 0.9355], ["O", 0.9823, 0.7398, 0.5537]]}, "structure_after_r2scan": {"lattice_angstrom": [[11.347, 0.0, 0.0], [0.0, 11.347, 0.0], [0.0, 0.0, 30.973]], "sites_fractional": [["Al", 0.0274, 0.0393, 0.4685], ["Ga", 0.2239, 0.2555, 0.454], ["Al", 0.0116, 0.5242, 0.4579], ["Ga", 0.2382, 0.7208, 0.4537], ["Al", 0.5109, 0.0212, 0.464], ["Ga", 0.7241, 0.2225, 0.455], ["Al", 0.5222, 0.5234, 0.4633], ["Ga", 0.7307, 0.7436, 0.445], ["As", 0.1073, 0.38, 0.4094], ["As", 0.3714, 0.1328, 0.4165], ["As", 0.1257, 0.8815, 0.4197], ["As", 0.3811, 0.6163, 0.411], ["As", 0.6205, 0.3775, 0.415], ["As", 0.8814, 0.1221, 0.4149], ["As", 0.612, 0.8864, 0.4098], ["As", 0.8795, 0.6307, 0.4088], ["Al", 0.9927, 0.2449, 0.3654], ["Ga", 0.2521, 0.0013, 0.3691], ["Al", 0.0056, 0.7595, 0.3668], ["Ga", 0.2489, 0.4967, 0.3657], ["Al", 0.4977, 0.2526, 0.368], ["Ga", 0.7535, 0.0003, 0.367], ["Al", 0.4992, 0.7502, 0.3654], ["Ga", 0.7485, 0.4972, 0.3669], ["As", 0.1246, 0.125, 0.3206], ["As", 0.3754, 0.375, 0.3206], ["As", 0.1246, 0.625, 0.3206], ["As", 0.3754, 0.875, 0.3206], ["As", 0.6246, 0.125, 0.3206], ["As", 0.8754, 0.375, 0.3206], ["As", 0.6246, 0.625, 0.3206], ["As", 0.8754, 0.875, 0.3206], ["Al", 0.0, 0.0, 0.2748], ["Ga", 0.25, 0.25, 0.2748], ["Al", 0.0, 0.5, 0.2748], ["Ga", 0.25, 0.75, 0.2748], ["Al", 0.5, 0.0, 0.2748], ["Ga", 0.75, 0.25, 0.2748], ["Al", 0.5, 0.5, 0.2748], ["Ga", 0.75, 0.75, 0.2748], ["As", 0.1246, 0.375, 0.229], ["As", 0.3754, 0.125, 0.229], ["As", 0.1246, 0.875, 0.229], ["As", 0.3754, 0.625, 0.229], ["As", 0.6246, 0.375, 0.229], ["As", 0.8754, 0.125, 0.229], ["As", 0.6246, 0.875, 0.229], ["As", 0.8754, 0.625, 0.229], ["Al", 0.0, 0.25, 0.1832], ["Ga", 0.25, 0.0, 0.1832], ["Al", 0.0, 0.75, 0.1832], ["Ga", 0.25, 0.5, 0.1832], ["Al", 0.5, 0.25, 0.1832], ["Ga", 0.75, 0.0, 0.1832], ["Al", 0.5, 0.75, 0.1832], ["Ga", 0.75, 0.5, 0.1832], ["As", 0.1246, 0.125, 0.1374], ["As", 0.3754, 0.375, 0.1374], ["As", 0.1246, 0.625, 0.1374], ["As", 0.3754, 0.875, 0.1374], ["As", 0.6246, 0.125, 0.1374], ["As", 0.8754, 0.375, 0.1374], ["As", 0.6246, 0.625, 0.1374], ["As", 0.8754, 0.875, 0.1374], ["Al", 0.0015, 0.0046, 0.0899], ["Ga", 0.2548, 0.2421, 0.0907], ["Al", 0.0035, 0.4987, 0.0935], ["Ga", 0.2545, 0.7432, 0.0896], ["Al", 0.4985, 0.0011, 0.089], ["Ga", 0.7581, 0.2408, 0.0901], ["Al", 0.5012, 0.4971, 0.0907], ["Ga", 0.7491, 0.7486, 0.0947], ["As", 0.13, 0.3741, 0.0508], ["As", 0.3776, 0.1268, 0.0359], ["As", 0.13, 0.8764, 0.0438], ["As", 0.3755, 0.6126, 0.0425], ["As", 0.6223, 0.3644, 0.0452], ["As", 0.8946, 0.1366, 0.0412], ["As", 0.6244, 0.8643, 0.0483], ["As", 0.8775, 0.628, 0.0497], ["Al", 0.0231, 0.3058, 0.9873], ["Ga", 0.2754, 0.9655, 0.9927], ["Al", 0.9713, 0.7776, 0.0059], ["Ga", 0.2636, 0.4621, 0.9946], ["Al", 0.482, 0.2826, 0.9911], ["Ga", 0.7605, 0.9931, 0.0116], ["Al", 0.4978, 0.7486, 0.0], ["Ga", 0.7701, 0.4817, 0.0097], ["O", 0.3239, 0.1649, 0.7849], ["O", 0.5757, 0.0979, 0.7905], ["O", 0.5533, 0.0891, 0.6474], ["O", 0.8021, 0.8867, 0.5842], ["O", 0.9252, 0.5701, 0.5993], ["O", 0.9512, 0.9764, 0.5094], ["Hf", 0.7619, 0.5034, 0.6247], ["Al", 0.0191, 0.4287, 0.5997], ["Hf", 0.1885, 0.2855, 0.6551], ["O", 0.3039, 0.9547, 0.8347], ["O", 0.0183, 0.3255, 0.6962], ["O", 0.9708, 0.4226, 0.7666], ["O", 0.5312, 0.7162, 0.5563], ["Hf", 0.7519, 0.2721, 0.5621], ["O", 0.1918, 0.7542, 0.7814], ["O", 0.3889, 0.8482, 0.9826], ["O", 0.7793, 0.298, 0.5036], ["Hf", 0.0954, 0.4725, 0.7206], ["O", 0.8342, 0.1187, 0.8234], ["Al", 0.3078, 0.7842, 0.8244], ["O", 0.7741, 0.2331, 0.9054], ["O", 0.2454, 0.6393, 0.9396], ["Al", 0.6776, 0.8986, 0.8671], ["O", 0.991, 0.6073, 0.7138], ["O", 0.1577, 0.3666, 0.9601], ["Hf", 0.3284, 0.3087, 0.7485], ["O", 0.2563, 0.6632, 0.6921], ["O", 0.9487, 0.3323, 0.8596], ["Hf", 0.2205, 0.6241, 0.6318], ["O", 0.7552, 0.3981, 0.7882], ["Hf", 0.631, 0.7241, 0.6785], ["O", 0.2879, 0.191, 0.6997], ["O", 0.9007, 0.8347, 0.6813], ["O", 0.8629, 0.877, 0.9844], ["O", 0.1627, 0.9522, 0.7344], ["O", 0.7189, 0.8734, 0.8121], ["Al", 0.8524, 0.9715, 0.699], ["O", 0.7008, 0.5789, 0.5636], ["Al", 0.6647, 0.6883, 0.5269], ["O", 0.5026, 0.5213, 0.8837], ["O", 0.1485, 0.5874, 0.4755], ["O", 0.4269, 0.9643, 0.5946], ["Hf", 0.3976, 0.8238, 0.5468], ["O", 0.9289, 0.5203, 0.5039], ["Hf", 0.2919, 0.8078, 0.7286], ["O", 0.7872, 0.6694, 0.6504], ["Hf", 0.2674, 0.5256, 0.524], ["O", 0.629, 0.1374, 0.5718], ["O", 0.0831, 0.2734, 0.5942], ["O", 0.1664, 0.0473, 0.5786], ["O", 0.6237, 0.3848, 0.5923], ["Hf", 0.8494, 0.3362, 0.729], ["O", 0.4467, 0.9241, 0.5005], ["O", 0.6214, 0.1156, 0.4764], ["O", 0.0247, 0.922, 0.6149], ["O", 0.0824, 0.5728, 0.834], ["O", 0.2648, 0.7861, 0.5919], ["Hf", 0.4212, 0.3485, 0.8978], ["O", 0.4285, 0.7592, 0.8659], ["O", 0.8493, 0.1289, 0.5788], ["Al", 0.8732, 0.8669, 0.5325], ["Al", 0.2261, 0.0489, 0.6963], ["O", 0.5352, 0.2888, 0.8515], ["O", 0.2489, 0.9377, 0.9306], ["Al", 0.7276, 0.7194, 0.7948], ["O", 0.1975, 0.7724, 0.8699], ["O", 0.5627, 0.9949, 0.8771], ["Al", 0.8917, 0.7205, 0.7213], ["O", 0.787, 0.9928, 0.8939], ["O", 0.4563, 0.4958, 0.5151], ["Hf", 0.2157, 0.1985, 0.5477], ["Hf", 0.9229, 0.7621, 0.6196], ["O", 0.5797, 0.5856, 0.6406], ["Hf", 0.0311, 0.7427, 0.8148], ["Al", 0.2246, 0.5116, 0.8222], ["Hf", 0.1631, 0.9879, 0.8736], ["O", 0.26, 0.4042, 0.6972], ["O", 0.3964, 0.397, 0.9671], ["O", 0.3077, 0.7065, 0.5099], ["Al", 0.4747, 0.6239, 0.8413], ["O", 0.8483, 0.063, 0.6538], ["O", 0.9575, 0.814, 0.7611], ["Hf", 0.0004, 0.0947, 0.6115], ["O", 0.058, 0.93, 0.8211], ["Al", 0.1813, 0.9085, 0.61], ["Hf", 0.9158, 0.1364, 0.8787], ["Hf", 0.4586, 0.1392, 0.5895], ["Hf", 0.7441, 0.0395, 0.7759], ["O", 0.4652, 0.7828, 0.693], ["Hf", 0.6377, 0.118, 0.9148], ["O", 0.528, 0.2427, 0.9386], ["O", 0.1085, 0.1193, 0.6634], ["O", 0.6642, 0.053, 0.9698], ["O", 0.0037, 0.9829, 0.9068], ["O", 0.6263, 0.8709, 0.642], ["Hf", 0.715, 0.0216, 0.6132], ["O", 0.3158, 0.2423, 0.6088], ["O", 0.0824, 0.7172, 0.6341], ["O", 0.7335, 0.7051, 0.736], ["O", 0.7131, 0.9528, 0.7211], ["O", 0.0988, 0.1512, 0.8643], ["O", 0.9659, 0.7482, 0.8755], ["Hf", 0.4136, 0.0193, 0.7883], ["O", 0.6266, 0.6334, 0.4751], ["O", 0.522, 0.6961, 0.9467], ["Al", 0.0333, 0.9517, 0.7654], ["O", 0.2421, 0.3512, 0.5085], ["O", 0.2943, 0.2313, 0.9024], ["Hf", 0.8892, 0.8543, 0.9196], ["O", 0.7254, 0.5139, 0.9519], ["O", 0.1151, 0.5231, 0.5619], ["O", 0.8687, 0.3675, 0.5984], ["O", 0.2689, 0.936, 0.6581], ["O", 0.1329, 0.1452, 0.489], ["O", 0.1202, 0.4678, 0.6428], ["O", 0.3843, 0.9903, 0.7218], ["O", 0.4035, 0.8299, 0.7791], ["O", 0.4931, 0.3519, 0.7581], ["Hf", 0.6497, 0.609, 0.9061], ["O", 0.3416, 0.61, 0.8148], ["Hf", 0.4633, 0.9433, 0.6621], ["Hf", 0.0904, 0.6401, 0.9072], ["O", 0.89, 0.3891, 0.9849], ["O", 0.7372, 0.2066, 0.7462], ["Hf", 0.5248, 0.532, 0.5797], ["O", 0.7773, 0.4263, 0.6832], ["O", 0.7781, 0.5021, 0.874], ["O", 0.6192, 0.6507, 0.8262], ["O", 0.9216, 0.0392, 0.7437], ["O", 0.0122, 0.4878, 0.913], ["O", 0.375, 0.1482, 0.5344], ["Hf", 0.3448, 0.7751, 0.9233], ["Al", 0.9817, 0.6009, 0.5455], ["O", 0.7256, 0.7738, 0.8985], ["O", 0.8669, 0.6481, 0.8052], ["O", 0.3432, 0.5472, 0.5872], ["O", 0.2564, 0.4313, 0.8692], ["Hf", 0.6138, 0.283, 0.794], ["O", 0.2101, 0.4247, 0.7756], ["O", 0.7594, 0.7939, 0.5043], ["Hf", 0.1382, 0.3109, 0.8974], ["Hf", 0.8574, 0.3929, 0.9193], ["Hf", 0.8903, 0.4717, 0.8225], ["O", 0.0064, 0.7301, 0.9537], ["O", 0.9915, 0.2421, 0.9345], ["O", 0.965, 0.7517, 0.5511]]}, "definitions": "The barrier for holes is the channel's valence edge less the insulator's, and that for electrons is the insulator's conduction edge less the channel's. By our own rule, the glass's valence edge passes over one filled level for every 20 anions, which in oxides usually puts it 0.2 to 0.7 eV under the highest, and with nitrogen can put it further. Its conduction edge passes over up to as many empty levels that are spread over fewer than ten atoms.", "run_times": ["r²SCAN and HSE06 on the channel's crystal in our DFT code (8 atoms): 41 s on 16 vCPUs (AMD EPYC).", "melt, quench and vibrations of the glass with PET-MAD, 6 runs (114 atoms): 2,317 to 2,909 s each on 4 vCPUs (AMD EPYC).", "r²SCAN relaxation of the glass in our DFT code, 6 runs (114 atoms): 196 to 564 s each on 16 vCPUs (AMD EPYC, Intel Xeon).", "levels of the glass in our DFT code, once with HSE06 and twice with dielectric-dependent PBE0, 6 runs (114 atoms): 466 to 752 s each on 16 vCPUs (AMD EPYC).", "melt and quench of the insulator on the channel with PET-MAD, 10 runs (234 atoms): 655 to 1,083 s each on 16 vCPUs (AMD EPYC, Intel Xeon).", "r²SCAN relaxation of the stack in our DFT code, 10 runs (234 atoms): 246 to 493 s each on 16 vCPUs (AMD EPYC, Intel Xeon)."]}